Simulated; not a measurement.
{"material": "amorphous Si₇₈B₁₂Al₁₀ oxide", "nominal_atomic_percent": {"Al": 3.46, "B": 4.15, "O": 65.4, "Si": 26.99}, "how_its_cells_were_made": "The learned potential PET-MAD-S 1.6 cooled 6 melts of about 101 atoms (starting temperature 4400 to 4500 K) at 120 K/ps, with its pressure corrected to DFT's, to 45% of their starting temperature, and then to 300 K in a few ps. VASP, in r²SCAN+rVV10 without spin, then relaxed each glass's atoms and volume at 0 K. Springs kept the hot anions from pairing. So fast a quench leaves more disorder than a real glass has, and the composition may really crystallise or unmix.", "cell": "Number 5 of 6. One cell's values scatter about the glass's.", "atoms_in_the_cell": {"Al": 3, "B": 5, "O": 66, "Si": 27}, "structure": {"method": "A learned potential's quench, last relaxed in r²SCAN+rVV10 by our DFT code.", "cubic_cell_side_angstrom": 11.453, "positions_angstrom": {"Al": [[7.69, 0.45, 6.39], [6.45, 11.31, 9.65], [4.87, 5.78, 9.73]], "B": [[6.03, 7.64, 3.67], [4.11, 6.6, 4.72], [6.6, 4.57, 11.43], [2.18, 3.97, 3.54], [0.52, 7.92, 9.88]], "O": [[4.98, 7.21, 8.82], [10.83, 4.14, 9.77], [4.69, 5.68, 5.54], [9.09, 6.12, 10.45], [9.08, 7.0, 1.39], [4.62, 10.25, 4.71], [6.96, 10.45, 6.0], [6.7, 4.15, 4.31], [9.53, 0.72, 6.95], [10.75, 7.84, 9.26], [6.91, 7.52, 2.65], [0.71, 0.86, 6.61], [1.25, 4.47, 0.06], [0.03, 9.81, 2.6], [7.76, 11.07, 10.79], [10.29, 4.52, 3.83], [11.41, 2.5, 2.53], [4.66, 3.86, 9.05], [5.37, 1.88, 3.55], [7.68, 4.7, 0.82], [4.95, 8.9, 6.88], [5.39, 3.18, 6.03], [2.07, 4.51, 9.03], [10.5, 2.11, 4.94], [11.02, 2.28, 0.07], [3.75, 0.99, 1.59], [9.59, 5.59, 6.08], [1.16, 6.77, 10.2], [8.72, 4.3, 8.16], [8.93, 9.35, 2.61], [2.62, 10.06, 1.99], [6.95, 5.43, 6.68], [10.25, 4.71, 0.84], [6.36, 5.5, 10.51], [9.2, 7.03, 3.96], [1.04, 9.15, 10.17], [10.02, 9.8, 0.29], [7.52, 0.41, 8.21], [5.79, 3.42, 0.07], [10.87, 2.98, 7.4], [10.06, 0.37, 1.84], [9.35, 2.02, 9.28], [2.96, 10.84, 11.01], [1.73, 11.34, 8.8], [2.07, 5.27, 3.15], [7.43, 1.68, 5.26], [1.26, 3.49, 4.46], [2.67, 2.19, 7.84], [3.25, 9.18, 8.87], [5.61, 1.33, 9.89], [4.77, 7.1, 3.63], [1.58, 7.81, 2.86], [1.95, 9.92, 4.49], [6.43, 8.31, 4.78], [1.17, 0.58, 1.13], [3.01, 0.81, 4.1], [3.52, 5.73, 10.8], [2.81, 6.92, 5.0], [3.32, 2.49, 10.43], [3.16, 3.2, 3.0], [9.82, 10.81, 9.29], [0.23, 6.52, 4.73], [8.42, 8.66, 10.02], [3.08, 11.33, 6.52], [8.58, 6.96, 8.04], [5.71, 9.85, 9.21]], "Si": [[11.2, 3.19, 3.95], [9.1, 0.6, 8.61], [11.21, 3.88, 11.32], [8.52, 7.76, 2.69], [5.75, 9.5, 5.64], [8.97, 5.64, 0.53], [3.16, 10.9, 4.96], [10.82, 1.69, 6.44], [9.94, 3.41, 8.67], [4.78, 8.76, 8.5], [2.64, 11.37, 1.04], [2.01, 5.43, 10.43], [3.83, 1.73, 3.05], [2.27, 10.11, 9.73], [6.25, 2.6, 4.7], [11.26, 1.39, 1.39], [8.98, 10.07, 10.53], [1.63, 6.62, 3.94], [5.94, 4.7, 5.68], [4.96, 2.69, 10.36], [2.08, 0.71, 7.47], [9.22, 7.38, 9.46], [1.54, 9.41, 2.99], [8.46, 5.59, 7.22], [10.11, 10.18, 1.86], [10.18, 5.93, 4.63], [3.05, 3.25, 8.99]]}}, "density": {"method": "The volume that VASP's r²SCAN+rVV10 gave after the learned potential's quench.", "known_error": "It was 4% from the measured density (root mean square) in 45 oxide glasses and dense films.", "g_per_cm3": 2.15}, "thermal_conductivity": {"method": "Calculated by the harmonic theory of Allen and Feldman, in r²SCAN+rVV10 without spin, by our plane-wave PAW DFT code. That relaxed the cell's atoms again at its volume, to 0.003 eV/Å, and found its force constants by perturbation theory, at 500 eV and Γ. They were interpolated to 4×4×4 wavevectors, with the long-ranged forces of the Born charges. A mode's diffusivity sums its couplings to the others by the heat flux, and we gave that sum's delta function a Gaussian's standard deviation of 1.5 meV, which is four spacings of the lower half of the modes. The modes have Bose–Einstein statistics, and the structure is frozen at every temperature. Anharmonicity, the long free paths of sound waves, any electrons' heat and a film's interfaces are left out.", "known_error": "It usually reads low, and it failed its check on films. For about 55 bulk oxide glasses at room temperature, it gave a median 0.8 of the measured value, and 0.65 to 1.1 for eight in ten. About a quarter of those were measured as diffusivities, which we multiplied by our own heat capacities. For 19 oxide and nitride films the median was 0.8 too, but that range was 0.5 to 1.6, and it predicted the changes between one laboratory's films no better than assuming none. In–Zn and In–Ga–Zn oxides read 0.45 to 0.75, and no oxide of Hf or Zr could be checked. Other temperatures are nearly unchecked, and the cold values can be much lower still, as Si₃N₄'s was at 100 K.", "at_300_k_w_per_m_k": 0.886, "along_x_y_and_z_at_300_k_w_per_m_k": [0.823, 1.07, 0.769], "by_temperature_w_per_m_k": {"100 K": 0.448, "150 K": 0.618, "200 K": 0.737, "250 K": 0.822, "300 K": 0.886, "400 K": 0.974, "500 K": 1.03, "600 K": 1.07}}, "dielectric_response": {"method": "Perturbation theory in r²SCAN+rVV10 by our DFT code, on a shifted 2×2×2 mesh, with the ions' part from the harmonic modes at Γ. One soft mode can dominate that part in a cell.", "known_error": "These weren't themselves checked against measurements. In 356 oxide cells both constants were a median 2% above those of a method in VASP, whose static constant erred by about 25% against measured oxides. That one was 1.6 to 1.8 times too high for five of nine films with much La or Zr, and only 0.4 to 0.6 of the four highest measured constants, those of Nb₂O₅, SrTa₂O₆, LaLuO₃ and a bismuth borate.", "electronic_dielectric_constant": 2.13, "static_dielectric_constant": 3.74, "mean_born_charges_e": {"Al": 2.64, "B": 2.2, "O": -1.58, "Si": 3.17}}, "run_times": ["r²SCAN+rVV10 relaxation, perturbation theory with a field and Allen–Feldman sums in our DFT code (101 atoms): 458 s on 16 vCPUs (AMD EPYC)."]}